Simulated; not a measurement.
{"formula": "BaHCl", "space_group": "P4/nmm", "property": "relaxed structure and formation energy", "method": {"name": "r²SCAN", "program": "dft", "known_error": "On oxides and halides in our tests, it missed measured formation enthalpies by 0.07 eV per atom and volumes by 1% on average. Its competing phases and elements may have used one too. Put on one zero, their energies agreed within 0.13 meV per atom in nine of ten, but about one magnetic run in fifty ended in another state."}, "notes": ["A learned potential took the relaxation's first steps, and DFT finished it. No distortion of lower symmetry was looked for, except any that an order of spins or orbitals brings, so the crystal may be unstable against one.", "The hull is built from a list of measured and predicted phases of these elements, in the same method. Most of those were relaxed by a learned potential and then loosely by DFT, which in a few left the potential's cell as it was.", "The formation energy leaves out zero-point energy, which matters with so much hydrogen.", "The formation energy is relative to bcc Ba, H₂ molecules and Cl₂ molecules.", "Our list of phases has no other structure of this formula, so none was compared.", "The gap in r²SCAN is typically 20 to 30% too narrow, by our tests."], "values": {"formation_energy_eV_per_atom": -1.859, "energy_above_hull_meV_per_atom": 0, "cohesive_energy_eV_per_atom": 3.75, "band_gap_eV": 3.79, "gap_is_direct": true, "least_direct_gap_eV": 3.79, "density_g_per_cm3": 4.12, "volume_Å3_per_atom": 23.35, "magnetic_order": "none", "dimensions_of_bonding": 3, "is_polar": false, "nearest_neighbours_Å": {"Ba–H": 2.66, "Ba–Cl": 3.23}, "neighbours": {"Ba": "4 H at 2.66 Å and 5 Cl (1 at 3.23 and 4 at 3.27 Å) [1 more Cl at 4.00 Å]", "H": "4 Ba at 2.66 Å", "Cl": "5 Ba (1 at 3.23 and 4 at 3.27 Å)"}, "lowest_mixture_of_other_formulas": [{"formula": "Ba2H3Cl", "space_group": "P-3m1", "share_of_atoms": 0.667, "formation_energy_eV_per_atom": -1.249, "structure_is_by_analogy": true}, {"formula": "BaCl2", "space_group": "Fm-3m", "share_of_atoms": 0.333, "formation_energy_eV_per_atom": -2.951, "structure_is_from": "the Materials Project"}], "energy_above_that_mixture_meV_per_atom": -42}, "measured": ["Measured at an unlisted temperature: a = 4.394 Å and c = 7.238 Å (Beck and Limmer, Zeitschrift für anorganische und allgemeine Chemie 502, 185, 1983; COD 1534955). The relaxed volume is 0.2% larger. In the measured cell, the relaxed fractional coordinates put every atom within 0.02 Å of its measured place.", "Measured: density 4.08 g/cm³ (PbClF type, 298 K).", "Measured: density 4.15 g/cm³ (PbFCl type).", "Measured: volume 23.29 Å³/atom (diffraction)."], "structure": {"origin_choice": 2, "cell": {"a": 4.401, "c": 7.233}, "sites": [["Ba", "2c", 0.25, 0.25, 0.2075], ["H", "2a", 0.75, 0.25, 0], ["Cl", "2c", 0.25, 0.25, 0.654]], "relaxed_in": "r²SCAN", "before_relaxation": {"source": "a measured one from the Crystallography Open Database", "space_group": "P4/nmm", "origin_choice": 2, "cell": {"a": 4.394, "c": 7.238}, "sites": [["Ba", "2c", 0.25, 0.25, 0.2091], ["H", "2a", 0.75, 0.25, 0], ["Cl", "2c", 0.25, 0.25, 0.6526]]}}, "notes_on_the_results": {"notes": ["Through its 4 H and 5 Cl, Ba shares faces with 4 Ba, edges with 8 Ba, and corners with 4 Ba.", "The BaCl₂ in the mixture lies 4 meV per atom below its usual form, which is in space group Pnma (COD 1528836).", "The relaxed crystal is itself among the listed phases, one from the Materials Project, and the Materials Project or the COD lists a sample in its space group.", "No moments survive from a start with parallel spins.", "The band gap is direct, at Z."]}, "run_times": {"relaxation_and_ground_state": ["r²SCAN single point, 2 runs (6 atoms): 6 s (294 k-points) and 8 s (64 k-points, spin-polarised) on 4 vCPUs (AMD EPYC).", "r²SCAN relaxation (6 atoms, 64 k-points, 5 steps): 8 s on 4 vCPUs (AMD EPYC).", "r²SCAN single point with band energies, 2 runs (6 atoms, 64 k-points): 6 s (bands at 18 k-points) and 9 s (bands at 65 k-points) on 4 vCPUs (AMD EPYC).", "Together these used 2.5 vCPU-minutes."]}}